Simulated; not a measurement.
{"material": "Eu on In₂AsP(001)", "family": "semiconductors under one contact", "design": {"semiconductor": "In2AsP", "face": "(001)", "contact": "Eu"}, "name": "Eu on In₂AsP(001)", "semiconductor": "In2AsP", "semiconductor_face": "(001)", "contact": "Eu", "contact_structure": "bcc", "contact_space_group": "Im-3m", "spin": "parallel moments", "terminating_element": null, "segregated_element": null, "method": "Periodic cells of alternating semiconductor and contact, each with two interfaces and its own orientation of the contact, which takes the strain. The learned potential PET-MAD chose each cell's endings and arrangement. Our DFT code then relaxed all but the semiconductor's middle in r²SCAN (PAW, 480 eV). A barrier joins r²SCAN's Fermi level to the bulk's HSE06 band edges through the electrostatic potential in that middle, with spin–orbit coupling in the valence edge. It and the interface energy are means of the cell's two interfaces. The interface energy is against the bulk semiconductor and the strained contact, whose strain energy is the learned potential's, at the chemical potentials given, which are in the middle of any range that is left free, and against the pure element for any added atoms. That with no reservoir has each cell at the potentials that favour it least, of those that the two crystals allow with the difference between the two mixed elements held as given. A relaxation has settled once its forces are under 0.12 eV/Å and the next step promises under 0.03 eV, or once they are under 0.35 eV/Å and two steps have gained under 0.03 eV.", "check_against_measurements": {"summary": "The calculated electron barriers were compared with 84 published values, for cleanly laid metals and a few silicides on 16 semiconductors, and their difference between two semiconductors under one contact was 0.42 eV off (root mean square), or 0.38 eV without two partly finished cases. Diamond, SiC, GaN and ZnO were then set aside, as their barriers had been 0.6 to 1.2 eV off in separate checks of changing the contact, and on the other eleven it was 0.30 eV off, against 0.58 eV for predicting none, with barriers that were 0.16 eV too low on average, and nearly 0.4 eV on ZnS, ZnTe and CdTe. The difference between two contacts on one III–V crystal was worse than predicting none, and so was that between two nitrides or other such compounds on Si or Ge. On Ge, counting a later comparison, six of the seven contacts that were calculated under 0.35 eV measure 0.49 to 0.60. The ordered alloys, InAs, GaSb, AlSb, AlP, BP, BAs, BeTe, CdSe, the polar faces of CdS, compound contacts on any of these but Si and Ge, hole barriers, interface energies and the effect of changing the face are unchecked.", "properties": {"electron barrier": {"bar": "missed, with an error in a change of 0.42 eV, against a bar of 0.40 and 1.50 for predicting no change, once two partly finished cases are counted", "least_change_taken_as_resolved": "0.45 eV"}}, "failed": {"a barrier's change between two contacts on one III–V crystal": "an error in a change of 0.22 eV, against a bar of 0.40 and 0.17 for predicting no change", "a barrier's change between two nitrides or other such compounds on Si or Ge": "an error in a change of 0.36 eV, against a bar of 0.40 and 0.26 for predicting no change"}}, "notes": ["arsenic's chemical potential is against its layers as r²SCAN relaxed them, which lie much further apart than in grey arsenic", "every interface is clean and at 0 K; the search lets the outer 3 to 4 Å of each crystal mix, which for a reactive metal can take up most or all of the contact, as that may be only 11 Å thick", "the search is short and can miss the lowest arrangement, and the barriers have no image lowering or band bending", "the k-mesh is shifted to leave out the zone's centre, so states at a band's very edge aren't sampled; a negative barrier means that the Fermi level lies in the band, and its size is rough", "VASP supplied the band edges' small steps from the k-mesh to the true extrema, and the spin–orbit shift", "the learned potential was given Sr in place of Eu", "the two mixed elements' chemical potentials differ as the energies of formation of InAs and InP do, or as nearly as the contact allows", "the learned potential has no spin; in r²SCAN the moments were set parallel and no other order was tried, though the real crystal may be antiferromagnetic or nonmagnetic", "In₂AsP is an ordered crystal, which stands for the alloy with equal parts"], "caution": "Some of these results are doubtful; see the notes after them.", "electron_barrier_eV": -0.66, "hole_barrier_eV": 1.41, "hse06_band_gap_eV": 0.75, "interface_energy_J_per_m2": -4.13, "interface_energy_with_no_reservoir_J_per_m2": -3.63, "values_are": "means over the cells", "cells_without_a_result": 0, "barrier_standard_error_eV": 0.14, "barrier_standard_error_is": "from the 0.14 eV by which such a contact's cells usually scatter", "chemical_potentials_against_the_elements_eV": {"In": -0.37, "As": -0.39, "P": -0.37, "Eu": 0.0}, "cells": [{"contact_face": "(100)", "contact_strains_percent": [-4.5, -4.5], "area_angstrom2": 36.1, "formula": "As11Eu12In18P13", "electron_barrier_eV": -0.66, "hole_barrier_eV": 1.41, "interface_energy_J_per_m2": -4.13, "k_mesh": [4, 4, 1], "largest_force_eV_per_angstrom": 0.079, "relaxation_settled": true, "thickest_mixed_layer_angstrom": 5.5, "contact_atoms": 12, "contact_atoms_over_3.6_angstrom_from_the_semiconductors": 0, "structure_from_the_learned_potential": {"lattice_angstrom": [[4.247, 4.248, 0.0], [-4.247, 4.248, 0.0], [-0.034, 0.538, 42.61]], "species": ["P", "P", "Eu", "Eu", "P", "P", "Eu", "Eu", "In", "In", "As", "As", "In", "In", "P", "P", "In", "In", "As", "As", "In", "In", "P", "P", "In", "In", "As", "As", "In", "In", "P", "P", "In", "In", "As", "As", "In", "In", "P", "P", "In", "In", "Eu", "Eu", "As", "As", "Eu", "Eu", "As", "P", "Eu", "Eu", "Eu", "Eu"], "cartesian_positions_angstrom": [[-0.003, 3.799, -19.368], [-0.003, 2.048, -17.885], [2.049, 4.124, -16.829], [-2.059, 4.114, -16.826], [0.002, 8.353, -14.562], [0.001, 4.237, -14.471], [-1.922, 2.03, -13.642], [1.934, 2.03, -13.649], [0.004, 7.785, -11.975], [0.004, 4.857, -11.921], [2.152, 4.256, -10.556], [-2.145, 4.257, -10.557], [2.101, 2.137, -8.923], [2.146, 6.385, -8.922], [0.0, 6.372, -7.501], [0.0, 2.124, -7.501], [0.0, 0.0, -6.048], [0.0, 4.248, -6.048], [2.124, 4.248, -4.501], [-2.124, 4.248, -4.501], [2.124, 2.124, -2.952], [2.124, 6.372, -2.952], [0.0, 6.372, -1.5], [0.0, 2.124, -1.5], [0.0, 0.0, -0.047], [0.0, 4.248, -0.047], [2.124, 4.248, 1.5], [-2.124, 4.248, 1.5], [2.124, 2.124, 3.048], [2.124, 6.372, 3.048], [0.0, 6.372, 4.501], [0.0, 2.124, 4.501], [0.0, 0.0, 5.954], [0.0, 4.248, 5.954], [2.124, 4.248, 7.501], [-2.124, 4.248, 7.501], [2.122, 2.107, 9.015], [2.122, 6.39, 9.011], [-0.006, 2.1, 10.568], [0.001, 6.368, 10.568], [0.61, 4.231, 11.82], [3.585, 4.231, 11.844], [-2.16, 2.335, 13.453], [-2.159, 6.188, 13.562], [0.037, 4.245, 14.515], [4.149, 4.245, 14.556], [0.064, 6.339, 16.792], [-0.114, 2.156, 16.797], [-2.15, 6.362, 18.957], [2.108, 6.362, 19.166], [-0.019, 8.476, 19.751], [-0.021, 4.258, 19.918], [2.145, 6.414, 22.423], [-2.203, 6.414, 22.462]]}, "structure_relaxed_in_r2scan": {"lattice_angstrom": [[4.247, 4.248, 0.0], [-4.247, 4.248, 0.0], [-0.019, 0.479, 42.061]], "species": ["P", "P", "Eu", "Eu", "P", "P", "Eu", "Eu", "In", "In", "As", "As", "In", "In", "P", "P", "In", "In", "As", "As", "In", "In", "P", "P", "In", "In", "As", "As", "In", "In", "P", "P", "In", "In", "As", "As", "In", "In", "P", "P", "In", "In", "Eu", "Eu", "As", "As", "Eu", "Eu", "As", "P", "Eu", "Eu", "Eu", "Eu"], "cartesian_positions_angstrom": [[-0.005, 3.804, -19.227], [-0.006, 2.04, -17.733], [2.034, 4.122, -16.778], [-2.032, 4.121, -16.77], [0.002, 8.397, -14.498], [0.001, 4.152, -14.416], [-1.992, 2.017, -13.798], [1.997, 2.02, -13.802], [0.001, 7.795, -11.969], [0.001, 4.839, -11.914], [2.15, 4.247, -10.548], [-2.148, 4.247, -10.548], [2.095, 2.125, -8.956], [2.152, 6.372, -8.956], [0.0, 6.372, -7.501], [0.0, 2.124, -7.501], [0.0, 0.0, -6.048], [0.0, 4.248, -6.048], [2.124, 4.248, -4.501], [-2.124, 4.248, -4.501], [2.124, 2.124, -2.952], [2.124, 6.372, -2.952], [0.0, 6.372, -1.5], [0.0, 2.124, -1.5], [0.0, 0.0, -0.047], [0.0, 4.248, -0.047], [2.124, 4.248, 1.5], [-2.124, 4.248, 1.5], [2.124, 2.124, 3.048], [2.124, 6.372, 3.048], [0.0, 6.372, 4.501], [0.0, 2.124, 4.501], [0.0, 0.0, 5.954], [0.0, 4.248, 5.954], [2.124, 4.248, 7.501], [-2.124, 4.248, 7.501], [2.121, 2.1, 9.065], [2.121, 6.395, 9.059], [-0.009, 2.105, 10.602], [0.003, 6.368, 10.6], [0.59, 4.233, 11.872], [3.624, 4.232, 11.898], [-2.162, 2.274, 13.577], [-2.164, 6.249, 13.683], [-0.028, 4.249, 14.54], [4.204, 4.247, 14.592], [0.063, 6.333, 16.799], [-0.114, 2.159, 16.808], [-2.16, 6.382, 18.933], [2.11, 6.384, 19.087], [-0.025, 8.484, 19.574], [-0.022, 4.28, 19.762], [2.107, 6.411, 22.114], [-2.157, 6.409, 22.14]]}}], "notes_on_the_results": {"notes": ["in cell 1 the two interfaces together are rich in the semiconductor's anions, as the search could choose among a face's endings and add atoms; a real contact with fewer to draw on could have another barrier", "in cell 1 none of the contact's atoms is clear of the semiconductor's, so the Fermi level is the reacted layer's, which needn't be a metal", "at electron barriers under 0.10 eV the Fermi level is inside r²SCAN's own conduction band, whose electrons may hold the barrier up", "in its cell the two crystals have mixed, so the interface isn't abrupt: the barrier there is that of the mixed layer found, and not of the contact's own crystal and face, and the interface energy includes the heat of that reaction, as far as this thin cell and short search let it go", "the search could add or remove atoms at the chemical potentials given, as if from a reservoir, and the interface energy includes what that gained; had the two crystals been their only source, with pure elements left over or the alloy's proportions shifted, the same cells would give −3.63 J/m², or less if those elements reacted in turn", "the learned potential has this contact's own cell up to 8% from r²SCAN's, so its choice of cells, and the strain energy that the interface energy rests on, are less sure", "along (001) this ordered alloy is a stack of pure planes, and the search tried only three of each face's four endings, so which parent compound's layer meets the contact, and a surplus of up to a plane, may come from that limit or from only a slight preference"]}, "run_times": ["structure search with the learned potential PET-MAD, 5 runs (54 to 157 atoms): 336 to 719 s each on 16 vCPUs (AMD EPYC).", "r²SCAN relaxation in our DFT code (54 atoms): 97 s on 16 vCPUs (AMD EPYC).", "r²SCAN single point in our DFT code (54 atoms): 658 s on 16 vCPUs (AMD EPYC)."]}